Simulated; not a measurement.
{"formula": "Fr2WI6", "space_group": "Fm-3m", "property": "refractive index and optical absorption", "method": {"name": "r²SCAN+U+rVV10 by independent particles, moved to HSE06's gap, without excitons, local fields, phonons or spin–orbit coupling", "program": "dft", "known_error": "We have no test on magnets, and in our tests on 54 other crystals with direct gaps over 1.2 eV, it missed the refractive index measured below the gap by 3% on average."}, "notes": ["Spin–orbit coupling, which is left out, may change the gap and this spectrum.", "The onsets share the error of HSE06's gap. In our one test on a magnet of a 4d or 5d metal HSE06's gap was about 2 eV wider than the measured one, and in 44 magnetic insulators of 3d metals it missed by 0.7 eV on average.", "The remaining notes are on the crystal's structure and ground state.", "Nearly all the compounds of Fr from which the hull is built are copies of like elements' compounds, so a missing competing phase is likelier than usual.", "The magnetic orders were compared without spin–orbit coupling, which is strong on W, and can change which is lowest.", "r²SCAN+U+rVV10 can choose the wrong magnetic order, or give one to a crystal that really has none."], "caution": "Some of these results are doubtful; see the notes after them.", "values": {"refractive_index_at_long_wavelengths": 2.25, "electronic_permittivity": 5.08, "refractive_index_at_589_nm": 2.28, "abbe_number": null, "onset_of_direct_absorption_at_1_per_μm_eV": 1.39, "onset_above_band_gap_eV": 0.31, "onset_of_direct_absorption_at_10_per_μm_eV": 1.61, "direct_absorption_at_589_nm_per_μm": 5.9, "efficiency_of_an_ideal_solar_cell_0.5_μm_thick_by_direct_absorption_percent": 24.1}, "structure": {"cell": {"a": 11.55}, "sites": [["Fr", "8c", 0.25, 0.25, 0.25], ["W", "4a", 0, 0, 0], ["I", "24e", 0.241, 0, 0]], "relaxed_in": "r²SCAN+U+rVV10 (U = 3 eV on W)", "starting_structure": "a guess, made by putting other elements into another crystal's structure, with its cell estimated from like compounds, by learned potentials and a fit to DFT's volumes"}, "ground_state": {"method": "r²SCAN+U+rVV10", "program": "dft", "energy_above_hull_meV_per_atom": 5, "magnetic_order": "antiferromagnetic"}, "notes_on_the_results": {"notes": ["Every transition is moved up by 0.12 eV, which makes the least direct gap 1.13 eV, as in HSE06. The band gap in HSE06 is 1.08 eV, and without phonons nothing is absorbed between the two.", "The transition across r²SCAN+U+rVV10's least direct gap is forbidden or nearly so: its Kane energy 2|p|²/m is under 0.01 eV. The first transition at that point whose mean Kane energy is 1 eV or more lies 2.33 eV higher.", "The polarisations' onsets lie close together: their spread, from where one reaches 1 per μm to where all do, is 0.03 eV.", "Up to 8 eV, the mean ε₂, smoothed by 0.1 eV, has peaks of 2.2 at 1.6 eV, 1.1 at 2.8 eV, 3.9 at 3.7 eV and 6.5 at 7.0 eV.", "Light of 589 nm lies above the direct gap, so the index there is the real part of a complex one, which we haven't tested and which can change fast with the wavelength. The mean index rises by 0.2810 from 656 to 486 nm, for an Abbe number of 4.5, which doesn't count, since the crystal absorbs at or near those wavelengths.", "Sunlight (AM1.5G) offers 44.7 mA/cm² above the band gap of 1.08 eV, of which a film 500 nm thick on a mirror, with no reflection at its front, absorbs 33.7 by direct transitions. With only the radiative loss of a perfect absorber with that gap, a film's efficiency would be 24.1%.", "In a magnet one shift for all transitions is crude, and those within an ion's own shell, which colour many such crystals, are missing. Its magnetic order, with its orbitals, has less symmetry than the given structure, and so adds to any difference between polarisations. Domains, or warmth, would average that part out. If p, d or f levels of W and I form a band edge, spin–orbit coupling mixes them, which can brighten a weak or forbidden transition, though not one that parity forbids.", "The order of its spins splits polarisations that the given structure makes alike, so the spread of the onsets is unsure, and the birefringence may owe something to that order.", "The remaining notes are on the crystal's structure and ground state.", "The spins lie 8.2 Å or more apart and hardly couple, so they would be paramagnetic at all but the lowest temperatures.", "The ground state's band edges weren't searched for again with spin–orbit coupling, so its gap with that may be too wide.", "The gap in r²SCAN+U+rVV10 may be too narrow, but a U on Mo or W can also open a gap in a crystal that is really a metal."]}, "run_times": {"this_property": ["HSE06 single point with band energies, 2 runs (18 atoms, 4 k-points, bands at 1 k-point, spin-polarised): 19 to 32 s each on 32 vCPUs.", "PBEsol+U single point, 3 runs (18 atoms, 3 k-points, spin-polarised): 23 s to 1.9 min each on 4 vCPUs (Intel Xeon), summing to 3.0 min.", "PBEsol+U search for the lowest filling of the orbitals (18 atoms, 3 k-points, spin-polarised, light settings): 5.4 min on 4 vCPUs (Intel Xeon).", "r²SCAN+U+rVV10 single point with independent-particle optics, 2 runs (18 atoms, 64 k-points, spin-polarised): 3.1 min (1 k-point for the optics, 43 empty bands) and 1.8 h (137 empty bands, k·p interpolation between the k-points) on 16 vCPUs.", "Together these used 31 vCPU-hours."]}}